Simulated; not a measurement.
{"formula": "BaMn2V2O8", "space_group": "I4_1/acd", "property": "lattice thermal conductivity", "of": {"temperature_K": 600}, "method": {"name": "the phonons' Boltzmann equation with three-phonon, four-phonon and isotope scattering but none by spins, and wave-like tunnelling between branches, on forces from r²SCAN+U", "program": "The DFT code, phono3py 4.13 and FourPhonon 1.3, with our own scripts for the force constants", "known_error": "In our test of r²SCAN near 300 K on 7 crystals with such strongly damped phonons, it was typically a factor of 1.4 from the measured value, and mostly too low. None of those was a metal or a magnet, or held hydrogen."}, "notes": ["The conductivity is a mean over directions, for the perfect lattice as it is at 0 K, whether or not that survives to this temperature.", "The force constants were fitted to the forces in 28 randomly displaced supercells, with Born charges found by perturbation theory with PBEsol+U, on the crystal as relaxed in that, with a U of 3.9 eV on Mn and 2.4 eV on V.", "The forces are those of the antiferromagnetic state that was calculated, at 0 K. Heat that the spins carry is left out, and so is their scattering of phonons. That scattering would lower the lattice's part, above all where the spins are disordered. In our test at 300 K, MnF₂, MnO and MnTe, and NiO and Fe₂O₃ with a U, came out at 0.7 to 1.4 times their measured conductivities, but Cr₂O₃ at 3.4 times.", "The strongest bonds set the cubic forces' share, which says little of a loosely held atom.", "The carriers' medians are weighted by the heat that each mode carries, and that of the free path needn't be the product of the other two. These medians follow whichever modes still carry the heat, so more scattering can raise them.", "Branches are counted from the lowest at each wavevector.", "The phonons' mesh has 90 wavevectors, and a listed mode's share of the heat is that of all its equivalent wavevectors together. The modes nearest Γ also stand for the longer waves that the mesh misses, so their shares, and those of the lowest frequencies, depend on the mesh. The four-phonon rates are sampled at random, so the lifetime and share of a mode that is scattered mostly that way can be far off.", "Tunnelling between branches is in the conductivity, and is left out of the shares of the heat and of the medians.", "An element's sites are numbered in the order in which the structure lists them.", "The heat capacity and the diffusivity too are the vibrations' alone.", "Wavevectors q are in the reciprocal axes of the conventional cell.", "The remaining notes are on the crystal's structure and ground state.", "In our tests on oxides of divalent Mn or Ni, the gap in r²SCAN with a U was mostly too narrow, by up to 1.8 eV.", "r²SCAN+U can choose the wrong magnetic order, or give one to a crystal that really has none."], "caution": "Some of these results are doubtful; see the notes after them.", "structure": {"origin_choice": 2, "cell": {"a": 12.613, "c": 8.651}, "sites": [["Ba", "8a", 0, 0.25, 0.375], ["Mn", "16f", 0.1688, 0.4188, 0.125], ["V", "16e", 0.0788, 0, 0.25], ["O", "32g", 0.0015, 0.0879, 0.657], ["O", "32g", 0.1554, 0.0722, 0.3796]], "relaxed_in": "r²SCAN+U (U = 1.7 eV on Mn and 1 eV on V)", "starting_structure": "a measured one from the Crystallography Open Database"}, "values": {"conductivity_W_per_m_K": 1.3, "conductivity_by_axis_W_per_m_K": {"a": 1.1, "b": 1.1, "c": 1.6}, "isotopically_pure_conductivity_W_per_m_K": 1.3, "conductivity_in_100_nm_grains_W_per_m_K": 1.2, "conductivity_by_axis_within_one_100_nm_grain_W_per_m_K": {"a": 1.1, "b": 1.1, "c": 1.5}, "frequency_below_which_heat_is_carried_in_100_nm_grains_cm-1": {"50%": 54, "90%": 268}, "percent_of_heat_by_the_lowest_three_branches_in_100_nm_grains": 49, "lattice_thermal_diffusivity_mm2_per_s": 0.45, "isochoric_heat_capacity_MJ_per_m3_K": 2.88, "heat_carriers": {"median_free_path_nm": 5.9, "median_speed_km_per_s": 2.1, "median_lifetime_ps": 2.4, "percent_of_heat_capacity_that_carries_half_the_heat": 0.74}, "frequency_below_which_heat_is_carried_cm-1": {"50%": 50, "90%": 246}, "percent_of_heat_by_frequency_cm-1": {"0 to 50": 48, "50 to 100": 27, "100 to 150": 9, "150 to 200": 4, "200 to 250": 3, "250 to 300": 3, "300 to 350": 2, "350 to 400": 1, "over 400": 4}, "percent_of_heat_by_branch": {"1": 20, "2": 22, "3": 11, "4": 8, "5": 4, "6": 1, "7 to 156": 34}, "modes_that_carry_the_most_heat": [{"branch": 2, "at": "q = (0, 0, 1/5)", "equivalent_wavevectors": 2, "frequency_cm-1": 23, "speed_km_per_s": 2.9, "lifetime_ps": 21, "percent_of_heat": 6.1}, {"branch": 1, "at": "q = (0, 0, 1/5)", "equivalent_wavevectors": 2, "frequency_cm-1": 23, "speed_km_per_s": 2.9, "lifetime_ps": 21, "percent_of_heat": 6.1}, {"branch": 2, "at": "q = (1/3, 0, 0)", "equivalent_wavevectors": 4, "frequency_cm-1": 26, "speed_km_per_s": 2.9, "lifetime_ps": 7.5, "percent_of_heat": 5.5}, {"branch": 1, "at": "q = (1/3, 0, 1/5)", "equivalent_wavevectors": 8, "frequency_cm-1": 32, "speed_km_per_s": 2.3, "lifetime_ps": 6.2, "percent_of_heat": 4.6}, {"branch": 3, "at": "q = (0, 0, 1/5)", "equivalent_wavevectors": 2, "frequency_cm-1": 37, "speed_km_per_s": 3.9, "lifetime_ps": 6.8, "percent_of_heat": 3.6}, {"branch": 2, "at": "q = (1/3, 0, 1/5)", "equivalent_wavevectors": 8, "frequency_cm-1": 35, "speed_km_per_s": 2.8, "lifetime_ps": 3.3, "percent_of_heat": 3.5}, {"branch": 5, "at": "q = (1/3, 1/3, 0)", "equivalent_wavevectors": 4, "frequency_cm-1": 66, "speed_km_per_s": 4.2, "lifetime_ps": 2.4, "percent_of_heat": 3.1}, {"branch": 4, "at": "q = (1/3, 0, 0)", "equivalent_wavevectors": 4, "frequency_cm-1": 43, "speed_km_per_s": 3.3, "lifetime_ps": 3.1, "percent_of_heat": 2.9}], "heat_capacity_weighted_anharmonic_linewidth_percent_of_frequency": 5.7, "cubic_forces_at_classical_thermal_displacements_percent_of_harmonic": 22, "four_phonon_percent_of_heat_carrying_phonons_scattering": 16, "tunnelling_percent_of_conductivity": 52}, "ground_state": {"method": "r²SCAN+U", "program": "dft", "energy_above_hull_meV_per_atom": 0, "magnetic_order": "antiferromagnetic"}, "notes_on_the_results": {"notes": ["The conductivity would be 11% higher without four-phonon scattering, and 1% higher in the relaxation-time approximation.", "Our own correction for the longest sound waves, which phono3py's mesh samples poorly, gives 8% of the conductivity.", "The grains' walls are taken to scatter every phonon. The conductivity in grains includes 0.68 W/(m K) of tunnelling, which was calculated again with the walls' scattering added to the modes' widths. The values by axis within one grain include tunnelling.", "Tunnelling isn't calculated again for the mean values without four-phonon scattering and with one isotope of each element, but is held at 0.68 W/(m K).", "By the fitted force constants, the lowest optical mode at Γ is 23 cm⁻¹, with 47% of its kinetic energy on Ba, 25% on O (18% on O1) and 24% on V; and the lowest mode of the waves that double the cell, at q = (1/2, 1/2, 0), is 32 cm⁻¹, with 67% of its kinetic energy on Ba, 15% on O (10% on O1) and 11% on V. Under 40 cm⁻¹ the fit can be off by tens of cm⁻¹, and can hide a weak instability. A mode can be low because its atoms are heavy, so these shares needn't show which atom is held most loosely.", "At 600 K its phonons are strongly damped. Heat then also shifts their frequencies, which is left out, and can change the value by a third or more.", "A separate calculation of its harmonic spectrum, by frozen waves, found no imaginary mode at its own wavevectors."]}, "run_times": {"this_property": ["Drawing of randomly displaced supercells: 4 s on 4 vCPUs (AMD EPYC).", "r²SCAN+U single point, 32 runs (spin-polarised): from 40 s (156 atoms, 2 k-points) to 3.6 min (260 atoms, 4 k-points) on 16 vCPUs (AMD EPYC), summing to 58 min.", "PBEsol+U single point, 2 runs (52 atoms, spin-polarised): 19 s (3×3×3 k-mesh) and 42 s (81 k-points) on 16 vCPUs (AMD EPYC).", "PBEsol+U relaxation (52 atoms, 3×3×3 k-mesh, spin-polarised, 4 steps): 30 s on 16 vCPUs (AMD EPYC).", "PBEsol+U single point with band energies, 3 runs (52 atoms, 81 k-points, spin-polarised): from 69 s (bands at 15 k-points) to 1.8 min (bands at 33 k-points) on 16 vCPUs (AMD EPYC), summing to 4.2 min.", "PBEsol+U DFPT permittivity and Born charges with their ground state (52 atoms, 3×3×3 k-mesh, further k-points of its own for the field's response, spin-polarised): 1.9 min on 16 vCPUs (AMD EPYC).", "phono3py and FourPhonon, phonon Boltzmann transport with three-phonon scattering and randomly sampled four-phonon processes, after a fit of force constants to given forces (52 atoms, 90 three-phonon q-points): 6.3 min on 16 vCPUs (AMD EPYC).", "Together these used 19 vCPU-hours."]}}